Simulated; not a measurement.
{"formula": "La6BiS4", "space_group": "Cmcm", "property": "Bader charges", "method": {"name": "r²SCAN+rVV10, with Bader's analysis of an all-electron density by linearised augmented plane waves (LAPW), on the structure that was relaxed by PAW", "program": "The DFT code, after a first analysis in the DFT code", "known_error": "LAPW is used since a first analysis by PAW showed a very flat density between the atoms. There a small change of the density can create, remove or multiply the electrons outside the atoms, and the DFT code warns that even a small error or strain can change an atom's charge by over 1 e. We give no figure for LAPW's own error, and these values are for one functional, one volume and one k-mesh, and for its default basis. A larger basis can still change or remove a faint maximum."}, "notes": ["Sites are numbered by element in the order of the structure's list, and are given only where an element's atoms differ by 0.05 e or more.", "A Bader charge is not an oxidation state: in a salt it's usually smaller, and in an alloy it also counts how the atoms share the space.", "Our own script averages the atoms' charges, and gives any maximum of the density on a bond between two like atoms of a non-metal or metalloid to those atoms.", "Electrons between the atoms, as in an electride, count as an atom's unless the density has a maximum there.", "The values leave out spin–orbit coupling."], "caution": "The crystal's structure or ground state is in some doubt; see the notes after the results.", "structure": {"cell": {"a": 4.262, "b": 13.676, "c": 21.302}, "sites": [["La", "4a", 0, 0, 0], ["La", "4c", 0, 0.1576, 0.25], ["La", "8f", 0, 0.2693, 0.586], ["La", "8f", 0, 0.4596, 0.1568], ["Bi", "4c", 0, 0.8387, 0.25], ["S", "8f", 0, 0.0947, 0.1218], ["S", "8f", 0, 0.3611, 0.0376]], "relaxed_in": "r²SCAN+rVV10", "starting_structure": "a calculated one from the Alexandria database"}, "values": {"mean_charges_e": {"La": 1.36, "Bi": -1.79, "S": -1.59}, "charges_of_unlike_sites_e": {"La1": 1.56, "La2": 1.14, "La3": 1.5, "La4": 1.25}, "mean_basin_volumes_Å3": {"La": 25.5, "Bi": 45.5, "S": 27.8}, "electrons_outside_the_atoms_per_formula_unit": 0.03}, "ground_state": {"method": "r²SCAN+rVV10", "program": "dft", "energy_above_hull_meV_per_atom": 45, "magnetic_order": "antiferromagnetic"}, "notes_on_the_results": {"notes": ["The density has maxima away from the nuclei, whose 0.03 electrons per formula unit belong to no atom.", "Those maxima are faint: on the way to a nearby nucleus the density falls by at most 0.12%. The charges of a formula unit's atoms add up to the electrons outside the atoms, and so depend on them too.", "No other run in this record confirms LAPW's figures.", "The LAPW run was spin-polarised, and its cell of 44 atoms ended with an absolute magnetisation of 5.79 μB, for the first analysis's 5.75. Its warning lost_moment compares with the moments that it began with.", "The remaining notes are on the crystal's structure and ground state.", "Only some starts reach its moments, and DFT often gives such a metal moments that the real one lacks, so this one's may not be real."]}, "run_times": {"this_property": ["r²SCAN+rVV10 single point with Bader charges, 2 runs (44 atoms, 80 k-points, spin-polarised): 3.3 to 13 min each on 16 vCPUs.", "r²SCAN+rVV10 all-electron LAPW single point with Bader charges (44 atoms, 80 k-points, spin-polarised): 8.1 min on 16 vCPUs (Intel Xeon).", "Together these used 6.6 vCPU-hours."]}}